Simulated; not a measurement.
{"material": "amorphous Zn₀.₆Y₀.₄O₁.₂ on monolayer WS₂", "family": "amorphous insulators on monolayer channels", "design": {"channel": "WS2", "host": "Zn", "guest": "Y", "share": 0.4, "nitrogen": 0}, "what": "one periodic stack of amorphous Zn₀.₆Y₀.₄O₁.₂ and monolayer WS₂, with two interfaces", "formula": "W12Y24Zn36H8O76S24", "method": "A stack is periodic, with one perfect trigonal prismatic sheet of 12 formula units between the two faces of a film of the insulator. The film was melted and quenched alone by the learned potential PET-MAD, with every mass set to 25 u, and four hydrogens on each face, which extra anions balance (two H₂O in an oxide). Restraints kept it within 21 Å, the anions apart, and each hydrogen on an anion near its face. That potential, with D3's dispersion, laid the sheet on the film and set the stack's height. Then r²SCAN+rVV10 relaxed its atoms for up to about eight steps at Γ, and r²SCAN at one other k-point lined up the sheet and the film's middle by the potentials at their atoms. The insulator's edges are medians over 6 cells of the glass alone, which PET-MAD quenched and r²SCAN relaxed. They are from PBE0 with 1/ε∞ of exact exchange, in one snapshot of PET-MAD's zero-point and 300 K vibrations. The sheet is cut from the 2H crystal, as r²SCAN+rVV10 relaxes that. Its edges are the free sheet's in HSE06, each moved as spin–orbit coupling moves r²SCAN's. The code is our DFT code, but for the crystal, the spin–orbit shifts and the glass's ε∞, which are VASP's.", "check_against_measurements": {"summary": "This method failed its check, against 20 barriers for holes by photoemission on MoS₂ and WS₂ of one or more layers. A change of insulator was 1.31 eV off (root mean square), where 0.5 was allowed and predicting no change gives 1.28. The values were 1.0 eV off, and the worst, one each of TiO₂ and ZnO, 2.5 eV. Three changes of channel on silica were 0.95 eV off, against 0.57. Six conduction edges by internal photoemission were from 0.4 eV too low to 1.4 eV too high. These figures are from before hydrogen was tethered to the anions in the melt. The channel's gap, which the barrier for electrons subtracts, is unchecked, as are the density, the permittivity and the bonds.", "properties": {}}, "caveats": ["The barriers rest on the dipoles of the film's faces, which the potential and the assumed amount of hydrogen set, and the standard errors leave that out. The potential feels no long-range field, and nothing keeps a film unpolarised. So a stack's barriers are for the film's middle, between faces whose own can differ by 2 eV. An insulator that is grown on a sheet may meet it quite differently, and its screening of the sheet's gap isn't included.", "A stack has a gap if r²SCAN gives it over 0.3 eV at its one k-point. The others are averaged in, and the mean is unsound if they are the majority.", "By our own rule, a cell is partly crystallised if its cations' strongest Bragg peak is over half a perfect crystal's. Glassy ones have 0.15 to 0.4 of it, and some lie between.", "The hybrid's gaps of these glasses can miss those of real films by about 2 eV either way. Silica's is 9.9 eV against a measured 8.9 (Afanas'ev and Stesmans, 2000).", "The quick quench leaves defects in some films, such as molecules of water, or silicon with under four anions."], "this_stack": {"electron_barrier_ev": 1.009, "hole_barrier_ev": 1.097, "r2scan_gap_at_one_k_point_ev": 2.045}, "mean_of_all_stacks": {"electron_barrier_ev": 1.341, "hole_barrier_ev": 0.764, "percent_with_a_gap": 100.0}, "partly_crystallised": false, "strongest_bragg_peak_of_the_cations": 0.219, "closest_pair_across_without_hydrogen": {"atoms": "S–O", "angstrom": 2.79}, "hydrogens_on_no_anion": 0, "oxygens_with_two_or_more_hydrogens": 0, "quench_ps": 15.6, "structure_from_learned_potential": {"lattice_angstrom": [[10.97, 0.0, 0.0], [-5.485, 9.5, 0.0], [0.0, 0.0, 26.482]], "sites_fractional": [["W", 0.1403, 0.6462, 0.0607], ["S", 0.8067, 0.3133, 0.0011], ["S", 0.8067, 0.3148, 0.118], ["W", 0.3059, 0.9799, 0.0602], ["S", 0.9741, 0.6456, 0.0025], ["S", 0.9725, 0.6473, 0.1195], ["W", 0.1396, 0.1461, 0.0604], ["S", 0.8075, 0.814, 0.0006], ["S", 0.8053, 0.8125, 0.1183], ["W", 0.303, 0.4767, 0.0588], ["S", 0.973, 0.1461, 0.0013], ["S", 0.9715, 0.1453, 0.1195], ["W", 0.4718, 0.8138, 0.0587], ["S", 0.138, 0.4797, 0.0007], ["S", 0.1403, 0.48, 0.1197], ["W", 0.4725, 0.3129, 0.0597], ["S", 0.1392, 0.9795, 0.0011], ["S", 0.1387, 0.9792, 0.1196], ["W", 0.6401, 0.6465, 0.0586], ["S", 0.3052, 0.3109, 0.0003], ["S", 0.3063, 0.3138, 0.1188], ["W", 0.806, 0.9792, 0.0598], ["S", 0.472, 0.6462, 0.9998], ["S", 0.4692, 0.644, 0.1154], ["W", 0.6391, 0.1464, 0.0596], ["S", 0.3047, 0.8132, 0.0008], ["S", 0.3077, 0.8138, 0.119], ["W", 0.8057, 0.4802, 0.06], ["S", 0.4725, 0.146, 0.0007], ["S", 0.4734, 0.1471, 0.1192], ["W", 0.973, 0.8134, 0.0603], ["S", 0.6399, 0.4796, 0.0004], ["S", 0.639, 0.4815, 0.1185], ["W", 0.9738, 0.3136, 0.0603], ["S", 0.6403, 0.9805, 0.0005], ["S", 0.6384, 0.9783, 0.1181], ["O", 0.4211, 0.0927, 0.7828], ["O", 0.3158, 0.6513, 0.8037], ["Zn", 0.8155, 0.4676, 0.6954], ["O", 0.1384, 0.011, 0.6097], ["O", 0.4233, 0.7617, 0.4743], ["Y", 0.7181, 0.2558, 0.4945], ["O", 0.8175, 0.603, 0.7508], ["O", 0.3657, 0.9133, 0.5676], ["O", 0.421, 0.3106, 0.8575], ["O", 0.9326, 0.802, 0.2298], ["Zn", 0.423, 0.5744, 0.4849], ["Y", 0.6772, 0.8974, 0.6667], ["Y", 0.7362, 0.7718, 0.2774], ["Zn", 0.4748, 0.6423, 0.796], ["Y", 0.874, 0.6342, 0.8348], ["Zn", 0.5379, 0.1124, 0.7239], ["O", 0.0671, 0.196, 0.6678], ["Y", 0.107, 0.9945, 0.5267], ["O", 0.3255, 0.1916, 0.5224], ["Zn", 0.9022, 0.2046, 0.7044], ["O", 0.5723, 0.8369, 0.3006], ["O", 0.9147, 0.8456, 0.8124], ["Zn", 0.7146, 0.7154, 0.5119], ["O", 0.1603, 0.8524, 0.4787], ["O", 0.6, 0.2392, 0.5847], ["O", 0.0457, 0.1664, 0.547], ["Zn", 0.1366, 0.3482, 0.3183], ["Y", 0.4922, 0.1451, 0.3934], ["Y", 0.2412, 0.8938, 0.6407], ["O", 0.352, 0.3708, 0.6264], ["Zn", 0.3267, 0.2047, 0.3101], ["Zn", 0.2445, 0.3502, 0.6951], ["Zn", 0.3869, 0.0563, 0.2496], ["O", 0.6332, 0.3245, 0.7184], ["O", 0.904, 0.6602, 0.4311], ["Zn", 0.0634, 0.9293, 0.8619], ["O", 0.7722, 0.9977, 0.3862], ["O", 0.706, 0.1744, 0.2205], ["O", 0.0545, 0.5204, 0.4555], ["Zn", 0.0262, 0.7378, 0.7357], ["Y", 0.1141, 0.5127, 0.7611], ["O", 0.7152, 0.2969, 0.415], ["Zn", 0.9821, 0.5656, 0.3854], ["Y", 0.0756, 0.3732, 0.5129], ["O", 0.4729, 0.3329, 0.4216], ["O", 0.1208, 0.1213, 0.8338], ["Zn", 0.9295, 0.015, 0.3401], ["O", 0.0494, 0.0315, 0.4489], ["O", 0.8194, 0.5064, 0.3381], ["Y", 0.5126, 0.3249, 0.6512], ["Y", 0.7697, 0.7722, 0.7512], ["O", 0.6708, 0.0779, 0.6941], ["O", 0.9247, 0.8378, 0.3372], ["Zn", 0.8859, 0.7213, 0.6137], ["O", 0.8743, 0.3262, 0.6556], ["O", 0.3059, 0.8255, 0.715], ["Zn", 0.7021, 0.1764, 0.6284], ["O", 0.5274, 0.6295, 0.5475], ["Y", 0.9658, 0.6792, 0.2837], ["O", 0.0482, 0.1947, 0.3684], ["O", 0.1252, 0.743, 0.3478], ["Zn", 0.3437, 0.881, 0.481], ["O", 0.0552, 0.701, 0.5999], ["O", 0.4003, 0.1031, 0.6694], ["O", 0.4732, 0.748, 0.6296], ["O", 0.7891, 0.2046, 0.3135], ["Y", 0.5215, 0.8378, 0.5515], ["Zn", 0.4895, 0.3464, 0.4949], ["Zn", 0.6471, 0.0187, 0.3264], ["O", 0.956, 0.4996, 0.2442], ["Zn", 0.2867, 0.1043, 0.731], ["O", 0.2456, 0.1128, 0.2471], ["Y", 0.0715, 0.8724, 0.3996], ["O", 0.7035, 0.0185, 0.5926], ["O", 0.561, 0.7519, 0.7312], ["O", 0.7164, 0.549, 0.2511], ["Zn", 0.0539, 0.9904, 0.2397], ["O", 0.2074, 0.5049, 0.5723], ["Y", 0.2371, 0.2387, 0.4141], ["Y", 0.8861, 0.2585, 0.3881], ["O", 0.0755, 0.6779, 0.8016], ["O", 0.3691, 0.3092, 0.7327], ["O", 0.118, 0.9299, 0.7145], ["O", 0.3669, 0.6433, 0.3752], ["O", 0.3551, 0.8752, 0.2473], ["O", 0.3128, 0.6033, 0.2681], ["O", 0.0033, 0.2898, 0.7688], ["O", 0.2529, 0.4172, 0.4604], ["O", 0.8932, 0.0136, 0.267], ["O", 0.2269, 0.5149, 0.6912], ["Zn", 0.1742, 0.2105, 0.6046], ["O", 0.6083, 0.6422, 0.4494], ["O", 0.0657, 0.4513, 0.3569], ["Zn", 0.0089, 0.9963, 0.6747], ["Zn", 0.2068, 0.5369, 0.4143], ["Y", 0.3306, 0.7803, 0.3246], ["O", 0.9504, 0.7634, 0.9043], ["O", 0.5031, 0.0819, 0.4782], ["Zn", 0.4284, 0.1028, 0.5485], ["O", 0.8968, 0.7764, 0.5394], ["Y", 0.5745, 0.7937, 0.405], ["Zn", 0.9882, 0.1094, 0.7846], ["O", 0.0199, 0.5804, 0.7009], ["Y", 0.6843, 0.5265, 0.4006], ["Y", 0.7302, 0.352, 0.2751], ["O", 0.6056, 0.7524, 0.2102], ["O", 0.266, 0.0748, 0.3746], ["Zn", 0.3533, 0.1199, 0.8517], ["Y", 0.0605, 0.5104, 0.6268], ["Zn", 0.8612, 0.1604, 0.2481], ["O", 0.5072, 0.2013, 0.303], ["Zn", 0.8703, 0.0207, 0.4508], ["O", 0.727, 0.4022, 0.8402], ["Zn", 0.3868, 0.5508, 0.6022], ["O", 0.2428, 0.9339, 0.8637], ["O", 0.6898, 0.4492, 0.5047], ["O", 0.4843, 0.9479, 0.3749], ["Y", 0.5581, 0.3855, 0.7844], ["Zn", 0.4283, 0.5579, 0.3211], ["Y", 0.9836, 0.6414, 0.5061], ["O", 0.0726, 0.3072, 0.2464], ["O", 0.613, 0.5985, 0.8073], ["O", 0.8628, 0.0037, 0.732], ["O", 0.6179, 0.6376, 0.345], ["Y", 0.2991, 0.8441, 0.7984], ["O", 0.9099, 0.4222, 0.5483], ["Zn", 0.4636, 0.7878, 0.2323], ["Zn", 0.7496, 0.4423, 0.5742], ["Zn", 0.1296, 0.5154, 0.2418], ["O", 0.8801, 0.2034, 0.4722], ["O", 0.3132, 0.3592, 0.3353], ["O", 0.7346, 0.521, 0.6344], ["O", 0.7272, 0.9084, 0.5011], ["Zn", 0.8515, 0.0559, 0.549], ["Zn", 0.383, 0.7085, 0.6972], ["O", 0.8312, 0.8197, 0.6605], ["H", 0.7317, 0.5676, 0.2153], ["H", 0.7007, 0.1729, 0.1842], ["H", 0.1307, 0.2771, 0.2292], ["H", 0.5832, 0.6915, 0.1815], ["H", 0.7289, 0.3254, 0.8566], ["H", 0.4704, 0.3534, 0.8883], ["H", 0.1742, 0.2121, 0.8496], ["H", 0.0031, 0.7545, 0.9316]]}, "structure_after_r2scan": {"lattice_angstrom": [[10.97, 0.0, 0.0], [-5.485, 9.5, 0.0], [0.0, 0.0, 26.482]], "sites_fractional": [["W", 0.0451, 0.6181, 0.0534], ["S", 0.7123, 0.2856, 0.9938], ["S", 0.7122, 0.2865, 0.1111], ["W", 0.2127, 0.9524, 0.0533], ["S", 0.878, 0.617, 0.994], ["S", 0.8793, 0.6196, 0.1128], ["W", 0.0465, 0.1185, 0.0531], ["S", 0.7133, 0.7855, 0.9932], ["S", 0.7159, 0.7866, 0.1113], ["W", 0.2124, 0.452, 0.053], ["S", 0.8801, 0.1189, 0.9936], ["S", 0.8797, 0.1186, 0.1122], ["W", 0.3798, 0.7854, 0.0536], ["S", 0.046, 0.4524, 0.9937], ["S", 0.0458, 0.4516, 0.1126], ["W", 0.3793, 0.2853, 0.0533], ["S", 0.0473, 0.9531, 0.9934], ["S", 0.046, 0.9519, 0.1125], ["W", 0.5467, 0.6197, 0.053], ["S", 0.213, 0.2853, 0.9938], ["S", 0.2125, 0.2854, 0.1125], ["W", 0.7134, 0.9521, 0.0528], ["S", 0.3794, 0.6192, 0.9939], ["S", 0.3789, 0.618, 0.1123], ["W", 0.5455, 0.1179, 0.0531], ["S", 0.2133, 0.7851, 0.9949], ["S", 0.2121, 0.7852, 0.1128], ["W", 0.7125, 0.4531, 0.0532], ["S", 0.3795, 0.1189, 0.9939], ["S", 0.3796, 0.1186, 0.1127], ["W", 0.8807, 0.7857, 0.0524], ["S", 0.5456, 0.4521, 0.9938], ["S", 0.5457, 0.453, 0.1125], ["W", 0.8798, 0.2856, 0.0528], ["S", 0.5456, 0.9514, 0.9939], ["S", 0.5471, 0.9518, 0.1127], ["O", 0.4525, 0.1025, 0.7844], ["O", 0.3392, 0.6627, 0.8061], ["Zn", 0.8404, 0.4789, 0.6975], ["O", 0.1635, 0.0229, 0.6129], ["O", 0.4311, 0.7647, 0.4821], ["Y", 0.742, 0.2648, 0.4959], ["O", 0.8422, 0.6147, 0.7562], ["O", 0.389, 0.9256, 0.5704], ["O", 0.4363, 0.3189, 0.856], ["O", 0.9483, 0.8056, 0.2284], ["Zn", 0.4423, 0.5781, 0.4854], ["Y", 0.7073, 0.905, 0.6697], ["Y", 0.7436, 0.7683, 0.2698], ["Zn", 0.4967, 0.6516, 0.7987], ["Y", 0.9027, 0.6389, 0.8402], ["Zn", 0.5722, 0.1263, 0.7256], ["O", 0.0903, 0.2057, 0.6725], ["Y", 0.1279, 0.9996, 0.5299], ["O", 0.3491, 0.1991, 0.5192], ["Zn", 0.9254, 0.2175, 0.7062], ["O", 0.5946, 0.8502, 0.2919], ["O", 0.9251, 0.8437, 0.8254], ["Zn", 0.735, 0.7224, 0.5108], ["O", 0.1725, 0.8532, 0.4811], ["O", 0.6254, 0.2473, 0.5861], ["O", 0.0672, 0.174, 0.5483], ["Zn", 0.1574, 0.3373, 0.3209], ["Y", 0.518, 0.1528, 0.3954], ["Y", 0.2641, 0.9042, 0.6435], ["O", 0.3728, 0.374, 0.6277], ["Zn", 0.3505, 0.2107, 0.3135], ["Zn", 0.2721, 0.3612, 0.6968], ["Zn", 0.3988, 0.0504, 0.2549], ["O", 0.6606, 0.336, 0.7207], ["O", 0.9194, 0.6695, 0.4307], ["Zn", 0.0933, 0.94, 0.864], ["O", 0.7908, 0.0068, 0.388], ["O", 0.75, 0.199, 0.2167], ["O", 0.0653, 0.5182, 0.4526], ["Zn", 0.0478, 0.7466, 0.7372], ["Y", 0.1399, 0.5265, 0.7621], ["O", 0.7392, 0.3004, 0.4169], ["Zn", 0.0021, 0.571, 0.3862], ["Y", 0.0995, 0.383, 0.5142], ["O", 0.5003, 0.3428, 0.423], ["O", 0.1306, 0.1295, 0.8413], ["Zn", 0.9394, 0.0122, 0.3412], ["O", 0.0731, 0.0357, 0.452], ["O", 0.8423, 0.5105, 0.3387], ["Y", 0.5368, 0.3333, 0.6531], ["Y", 0.7955, 0.7856, 0.7594], ["O", 0.7039, 0.0893, 0.696], ["O", 0.9488, 0.8431, 0.3366], ["Zn", 0.9076, 0.7306, 0.6163], ["O", 0.8989, 0.3374, 0.6553], ["O", 0.3272, 0.8296, 0.7163], ["Zn", 0.7285, 0.1826, 0.6288], ["O", 0.5489, 0.6344, 0.5473], ["Y", 0.9863, 0.6889, 0.2852], ["O", 0.0666, 0.1907, 0.372], ["O", 0.1481, 0.7479, 0.3496], ["Zn", 0.3565, 0.8891, 0.4897], ["O", 0.0788, 0.7136, 0.6022], ["O", 0.4304, 0.1115, 0.6718], ["O", 0.503, 0.7527, 0.6323], ["O", 0.8114, 0.2112, 0.3145], ["Y", 0.5416, 0.8437, 0.5561], ["Zn", 0.5188, 0.3624, 0.496], ["Zn", 0.672, 0.0212, 0.3261], ["O", 0.9768, 0.5086, 0.2463], ["Zn", 0.3186, 0.1155, 0.7327], ["O", 0.2616, 0.1129, 0.2516], ["Y", 0.0932, 0.8788, 0.4006], ["O", 0.7298, 0.023, 0.5943], ["O", 0.5882, 0.7625, 0.7346], ["O", 0.7411, 0.5518, 0.2459], ["Zn", 0.0695, 0.9923, 0.2444], ["O", 0.232, 0.5134, 0.5741], ["Y", 0.2611, 0.2415, 0.4188], ["Y", 0.9106, 0.2677, 0.3892], ["O", 0.1021, 0.6905, 0.8033], ["O", 0.3984, 0.3205, 0.7337], ["O", 0.1455, 0.9419, 0.72], ["O", 0.4018, 0.6613, 0.381], ["O", 0.3591, 0.8673, 0.2473], ["O", 0.3312, 0.6039, 0.2748], ["O", 0.0176, 0.3046, 0.7716], ["O", 0.272, 0.4242, 0.4605], ["O", 0.9068, 0.0131, 0.2676], ["O", 0.2517, 0.5239, 0.6931], ["Zn", 0.1885, 0.2179, 0.6075], ["O", 0.6265, 0.6542, 0.4475], ["O", 0.0927, 0.4554, 0.3543], ["Zn", 0.0353, 0.0075, 0.6804], ["Zn", 0.2275, 0.5415, 0.4128], ["Y", 0.3548, 0.7851, 0.3269], ["O", 0.0261, 0.7598, 0.9074], ["O", 0.5289, 0.0842, 0.4798], ["Zn", 0.4538, 0.1163, 0.549], ["O", 0.9143, 0.7854, 0.5413], ["Y", 0.5913, 0.8291, 0.421], ["Zn", 0.0128, 0.1328, 0.7895], ["O", 0.0423, 0.5905, 0.7024], ["Y", 0.7031, 0.5414, 0.397], ["Y", 0.7522, 0.3585, 0.2753], ["O", 0.5802, 0.7054, 0.2054], ["O", 0.2914, 0.0804, 0.3781], ["Zn", 0.3901, 0.133, 0.8525], ["Y", 0.0853, 0.5231, 0.6276], ["Zn", 0.8852, 0.1669, 0.2501], ["O", 0.5269, 0.2015, 0.3033], ["Zn", 0.8988, 0.0305, 0.4503], ["O", 0.7438, 0.4069, 0.8444], ["Zn", 0.412, 0.5547, 0.6032], ["O", 0.2762, 0.9485, 0.8662], ["O", 0.719, 0.461, 0.5076], ["O", 0.5106, 0.9566, 0.3749], ["Y", 0.5873, 0.402, 0.7859], ["Zn", 0.4484, 0.5634, 0.3264], ["Y", 0.9916, 0.6432, 0.5049], ["O", 0.0961, 0.3107, 0.2487], ["O", 0.6337, 0.6081, 0.8119], ["O", 0.8906, 0.0133, 0.7383], ["O", 0.6419, 0.6294, 0.3345], ["Y", 0.3251, 0.8551, 0.799], ["O", 0.9369, 0.4342, 0.5493], ["Zn", 0.4674, 0.7782, 0.2317], ["Zn", 0.7762, 0.449, 0.5778], ["Zn", 0.1432, 0.517, 0.2565], ["O", 0.902, 0.2074, 0.4755], ["O", 0.3364, 0.3628, 0.3408], ["O", 0.7559, 0.5299, 0.6367], ["O", 0.738, 0.9147, 0.498], ["Zn", 0.8696, 0.0662, 0.5451], ["Zn", 0.4103, 0.717, 0.699], ["O", 0.8604, 0.8293, 0.666], ["H", 0.7839, 0.5826, 0.2129], ["H", 0.7644, 0.2173, 0.1811], ["H", 0.1569, 0.2875, 0.2295], ["H", 0.5275, 0.6069, 0.197], ["H", 0.7633, 0.3318, 0.8496], ["H", 0.485, 0.3691, 0.886], ["H", 0.2077, 0.2201, 0.8515], ["H", 0.1214, 0.7778, 0.9108]]}, "definitions": "The barrier for holes is the channel's valence edge less the insulator's, and that for electrons is the insulator's conduction edge less the channel's. By our own rule, the glass's valence edge passes over one filled level for every 20 anions, which in oxides usually puts it 0.2 to 0.7 eV under the highest, and with nitrogen can put it further. Its conduction edge passes over up to as many empty levels that are spread over fewer than ten atoms.", "run_times": ["r²SCAN and HSE06 on the channel in our DFT code, 2 runs (3 to 12 atoms): 22 to 28 s each on 16 vCPUs (AMD EPYC, Intel Xeon).", "melt, quench and vibrations of the glass with PET-MAD, 6 runs (121 atoms): 2,053 to 3,051 s each on 4 vCPUs (AMD EPYC).", "r²SCAN relaxation of the glass in our DFT code, 6 runs (121 atoms): 161 to 612 s each on 16 vCPUs (AMD EPYC).", "levels of the glass in our DFT code, once with HSE06 and twice with dielectric-dependent PBE0, 6 runs (121 atoms): 383 to 697 s each on 16 vCPUs (AMD EPYC, Intel Xeon).", "melt and quench of the film with PET-MAD, 16 runs (144 atoms): 1,755 to 3,097 s each on 4 vCPUs (AMD EPYC, Intel Xeon).", "relaxation of the sheet on the film with PET-MAD and D3, 16 runs (180 atoms): 437 to 647 s each on 4 vCPUs (AMD EPYC, Intel Xeon).", "r²SCAN+rVV10 relaxation of the stack in our DFT code, 16 runs (180 atoms): 72 to 144 s each on 16 vCPUs (AMD EPYC, Intel Xeon)."]}